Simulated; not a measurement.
{"formula": "Ba2ZnBi2", "space_group": "Ibam", "property": "relaxed structure and formation energy", "method": {"name": "r²SCAN+rVV10", "program": "our DFT code", "known_error": "On compounds with a large volume per atom in our tests, it missed measured formation enthalpies by 0.06 eV per atom and volumes by 1.7% on average."}, "notes": ["A learned potential took the relaxation's first steps, and DFT finished it. No distortion of lower symmetry was looked for, except any that an order of spins or orbitals brings, so the crystal may be unstable against one.", "The values with spin–orbit coupling rest on a further run, with no atom moved. All the others leave it out. In our tests on six compounds, our DFT code and VASP differed by 0.01 eV per atom on average in the coupling's effect on the formation energy.", "The hull is built from a list of measured and predicted phases of these elements, in the same method. Most of those were relaxed by a learned potential and then loosely by DFT, which in a few left the potential's cell as it was.", "Without spin–orbit coupling, which lowers free atoms of Tl, Pb, Bi and Po, the cohesive energy is too high.", "The formation energy is relative to bcc Ba, hcp Zn and rhombohedral Bi.", "Our list of phases has no other structure of this formula, so none was compared.", "Without spin–orbit coupling, the gap in r²SCAN+rVV10 of a compound of Pb, Bi or Po can be far wider than the real one, as it is in PbTe and Bi₂Te₃.", "With spin–orbit coupling a gap in r²SCAN+rVV10 is usually too narrow, so it needn't be nearer the real one than the gap without."], "caution": "Some of these results are doubtful; see the notes after them.", "values": {"formation_energy_eV_per_atom": -0.938, "energy_above_hull_meV_per_atom": 0, "cohesive_energy_eV_per_atom": 3.18, "band_gap_eV": 0.36, "gap_is_direct": false, "least_direct_gap_eV": 0.59, "density_g_per_cm3": 6.76, "volume_Å3_per_atom": 37.22, "magnetic_order": "none", "formation_energy_with_spin_orbit_eV_per_atom": -0.923, "band_gap_with_spin_orbit_eV": 0.0, "dimensions_of_bonding": 3, "is_polar": false, "nearest_neighbours_Å": {"Zn–Bi": 2.85, "Ba–Zn": 3.39}, "neighbours": {"Ba": "2 Zn at 3.39 Å and 6 Bi (4 at 3.62, 1 at 3.65 and 1 at 3.68 Å)", "Zn": "4 Bi at 2.85 Å and 4 Ba at 3.39 Å", "Bi": "2 Zn at 2.85 Å (77° apart) and 6 Ba (4 at 3.62, 1 at 3.65 and 1 at 3.68 Å)"}, "shortest_distances_of_other_pairs_Å": {"Zn–Zn": 3.55}, "lowest_mixture_of_other_formulas": [{"formula": "Ba11Bi10", "space_group": "Immm", "share_of_atoms": 0.572, "formation_energy_eV_per_atom": -1.142, "structure_is_by_analogy": true}, {"formula": "BaZn13", "space_group": "Fm-3c", "share_of_atoms": 0.215, "formation_energy_eV_per_atom": -0.219, "structure_is_from": "the Materials Project"}, {"formula": "Ba2Bi3", "space_group": "Immm", "share_of_atoms": 0.213, "formation_energy_eV_per_atom": -0.952, "structure_is_from": "the Materials Project"}], "energy_above_that_mixture_meV_per_atom": -35}, "measured": ["Measured at 200 K: a = 7.280 Å, b = 14.325 Å and c = 7.089 Å (Saparov and Bobev, Inorganic Chemistry, 2010; COD 4315627). The relaxed volume is 0.7% larger. In the measured cell, the relaxed fractional coordinates put every atom within 0.03 Å of its measured place.", "Measured: volume 36.96 Å³/atom (200 K, diffraction)."], "structure": {"cell": {"a": 7.298, "b": 14.372, "c": 7.096}, "sites": [["Ba", "8j", 0.2071, 0.3647, 0], ["Zn", "4a", 0, 0, 0.25], ["Bi", "8j", 0.2088, 0.1129, 0]], "relaxed_in": "r²SCAN+rVV10", "before_relaxation": {"source": "a measured one from the Crystallography Open Database", "space_group": "Ibam", "cell": {"a": 7.28, "b": 14.325, "c": 7.089}, "sites": [["Ba", "8j", 0.2067, 0.3641, 0], ["Zn", "4a", 0, 0, 0.25], ["Bi", "8j", 0.2113, 0.1137, 0]]}}, "notes_on_the_results": {"notes": ["With a gap as narrow as this crystal's, r²SCAN+rVV10 can put the wrong valley lowest, as it does in Ge.", "The relaxed crystal is itself among the listed phases, one from the Materials Project, and the Materials Project or the COD lists a sample in its space group.", "No moments survive from a start with parallel spins.", "The band gap is indirect, from Γ to the zone-boundary point k = (0, 1, 0). The least direct gap lies at the zone-boundary point k = (0, 1, 0). Here k is in the reciprocal axes of the conventional cell.", "With spin–orbit coupling it has no gap, as the valence and conduction bands overlap by at least 0.19 eV."]}, "run_times": {"relaxation_and_ground_state": ["Our DFT code, r²SCAN+rVV10 single point, 5 runs (10 atoms): from 8 s (32 k-points, light settings) to 43 s (32 k-points, spin-polarised) on 4 vCPUs (AMD EPYC), summing to 1.7 min.", "Our DFT code, r²SCAN+rVV10 relaxation, 2 runs (10 atoms): 18 s (120 k-points, 2 steps) and 42 s (48 k-points, 7 steps) on 16 vCPUs (AMD EPYC).", "Our DFT code, r²SCAN+rVV10 single point with band energies (10 atoms, 72 k-points, bands at 80 k-points): 16 s on 16 vCPUs (AMD EPYC).", "Our DFT code, r²SCAN+rVV10 single point with band energies (10 atoms, 72 k-points, bands at 22 k-points): 20 s on 4 vCPUs (AMD EPYC).", "Our DFT code, r²SCAN+rVV10+SOC single point with band energies (10 atoms, 32 k-points, bands at 10 k-points): 33 s on 16 vCPUs (AMD EPYC).", "Together these used 37 vCPU-minutes."]}}